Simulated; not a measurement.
{"formula": "Nb3Mo3AlSn", "space_group": "R3", "property": "plasma frequency and Fermi velocity", "method": {"name": "r²SCAN", "program": "The DFT code and BoltzTraP2 26.3.1", "known_error": "In our tests on 28 metals, its plasma frequencies missed the measured ones by 13% in the median and were mostly too high, most of all in the magnets Fe and FeSn, at 1.7 and 2.6 times the measured."}, "notes": ["BoltzTraP2 interpolated the bands from 1958 irreducible k-points. The sums over the Fermi surface are at 300 K, without spin–orbit coupling. The plasma frequency is Drude's, unscreened. All electrons are taken to have one mean free path λ, which isn't calculated. Correlations that make electrons heavier are left out."], "values": {"plasma_frequency_eV": 1.84, "rms_fermi_velocity_1e5_m_per_s": 2.13, "resistivity_times_mean_free_path_1e-16_ohm_m2": 34.4, "lowest_plasma_frequency_eV": 1.76, "highest_plasma_frequency_eV": 2.0, "resistivity_times_mean_free_path_along_best_axis_1e-16_ohm_m2": 27.5, "resistivity_times_mean_free_path_along_worst_axis_1e-16_ohm_m2": 39.4}, "structure": {"cell": {"a": 7.261, "c": 8.877}, "sites": [["Nb", "9b", 0.0037, 0.7502, 0], ["Mo", "9b", 0.0845, 0.4145, 0.1617], ["Al", "3a", 0, 0, 0.2491], ["Sn", "3a", 0, 0, 0.746]], "relaxed_in": "r²SCAN", "starting_structure": "a calculated one from the Materials Project"}, "ground_state": {"method": "r²SCAN", "program": "dft", "energy_above_hull_meV_per_atom": 32, "magnetic_order": "none"}, "notes_on_the_results": {"notes": ["The plasma frequency is 1.76 eV in the ab plane and 2.00 along c, with a root mean square of 1.84. On their own k-mesh, these sums have 0.48 states per eV and atom at the Fermi level.", "The resistivity times λ is 39.4 × 10⁻¹⁶ Ω m² in the ab plane and 27.5 along c, with a harmonic mean of 34.4."]}, "run_times": {"this_property": ["r²SCAN single point with band energies, 8 runs (8 atoms, 432 k-points): from 11 s (bands at 112 k-points) to 24 s (bands at 979 k-points) on 16 vCPUs (AMD EPYC), summing to 2.5 min.", "BoltzTraP2, band interpolation and Boltzmann transport, 4 runs (8 atoms, 10 bands): from 5 s (112 irreducible k-points) to 36 s (1,958 irreducible k-points) on 4 vCPUs (AMD EPYC), summing to 55 s.", "Together these used 43 vCPU-minutes."]}}